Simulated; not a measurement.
{"formula": "Ba2PtAg", "space_group": "P2_1/m", "property": "orbital make-up of the electronic states", "method": {"name": "r²SCAN, with Löwdin's projections of the states", "program": "our DFT code", "known_error": "In our tests on 61 crystals, our DFT code and VASP agreed within 0.05 eV on a centre and 1 point on a share nine times in ten, but another choice of orbitals often changes a share by 10 to 60% of itself, and typically moves a centre by 0.1 eV, or by 0.3 for an early metal's d and 0.7 for a metal's p."}, "notes": ["Our DFT code projects the states on free atoms' orbitals, made orthogonal by Löwdin's method, and our own script averages over energy, so counts and shares are approximate.", "A shell's centre is the mean energy of the middle 80% of its filled states, over all its element's atoms, and its marks are the means around their 10% and 90% points. Its count includes its share of the bonds, so a formally empty shell has one too.", "Energies are from the Fermi level, and states are counted down to −12 eV, or −17 for Ba 5p. A shell may have gaps between its marks, so its centre is a mean and needn't be a level. Weight in a distant band can pull a mark far out, and the centre too.", "Densities of states are of both spins, and are converged to about 5%, except beside narrow peaks and in dips. Those at the Fermi level are averaged over about 0.1 eV, so beside a steep edge they take in its tail.", "The rest of the states lies in shells that aren't named, such as most elements' outer s, or in no orbital, as between the atoms. Most metals' empty p shells aren't projected on, so their neighbours' counts and shares take in part of that weight.", "The empty d shell of Ba is projected on for the shares, and not for the counts.", "The d shell of Ba is wide enough to take in part of the neighbours' states, so its weight at the Fermi level can be too high.", "These states are calculated without spin–orbit coupling, which would split Ba 5p and Pt 5d."], "values": {"filled_shells": {"Ba 5p": {"electrons_per_atom": 6.0, "centre_eV": -14.19, "lower_mark_eV": -14.5, "upper_mark_eV": -14.0}, "Pt 5d": {"electrons_per_atom": 9.5, "centre_eV": -2.66, "lower_mark_eV": -3.4, "upper_mark_eV": -2.2}, "Ag 4d": {"electrons_per_atom": 9.9, "centre_eV": -5.14, "lower_mark_eV": -5.3, "upper_mark_eV": -4.6}}, "states_at_the_fermi_level_per_eV_per_atom": 0.56, "mean_states_per_eV_per_atom_in_ranges_from_the_fermi_level": {"−1.5 to 0 eV": 0.32, "−0.3 to 0 eV": 0.42, "0 to 0.3 eV": 0.7, "0 to 1.5 eV": 0.97}, "shares_at_the_fermi_level_percent": {"Ba 5d": 62, "Pt 5d": 5, "Ag 4d": 1, "the rest": 32}, "states_at_the_fermi_level_per_eV_per_atom_of_its_element": {"Ba 5d": 0.69, "Pt 5d": 0.1, "Ag 4d": 0.022}}, "structure": {"cell": {"a": 6.516, "b": 4.718, "c": 9.035, "beta": 110.92}, "sites": [["Ba", "2e", 0.2167, 0.25, 0.4398], ["Ba", "2e", 0.2329, 0.25, 0.9216], ["Pt", "2e", 0.6404, 0.25, 0.2853], ["Ag", "2e", 0.6444, 0.25, 0.7833]], "relaxed_in": "r²SCAN", "starting_structure": "a calculated one from the Alexandria database"}, "ground_state": {"method": "r²SCAN", "program": "our DFT code", "energy_above_hull_meV_per_atom": 23, "magnetic_order": "none"}, "notes_on_the_results": {"notes": ["Within 1.5 eV of the Fermi level the density of states, per eV and atom and averaged over about 0.1 eV, is highest (1.45) at +1.30 eV. Within 1.5 eV of the Fermi level it is lowest (0.045) at −0.95 eV."]}, "run_times": {"this_property": ["Our DFT code, r²SCAN single point with density of states, 2 runs (8 atoms, 240 k-points, 1,232-point k-mesh for the density of states): 44 to 47 s each on 16 vCPUs (AMD EPYC).", "Of these, the runs added for the analysis of the shells (methods run: r²SCAN) used 12 vCPU-minutes.", "Of these, the runs added for the analysis of the Fermi level (methods run: r²SCAN) used 13 vCPU-minutes.", "A calculation may also rest on runs that weren't added for it."]}}